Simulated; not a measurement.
{"property": "core-level binding energies and their shifts (XPS)", "surface": "bare Co(0001)", "species": "butanal (butanal), adsorbed whole. 1 of its C is bonded to 1 Co of the surface; its O is bonded to 3 Co of the surface.", "structure_from": "r²SCAN+rVV10 in our DFT code relaxed it, after a search with a learned potential. It's the lowest structure found in which the adsorbate stays whole, and its reactions, which may lead lower, weren't searched for. In that functional it lies at -1.35 eV from the clean slab and the free adsorbate.", "series": ["Core levels after adsorption of aldehydes and ketones on bare Co(0001), changing the groups on the carbonyl", "Core levels after adsorption of butanal on the close-packed faces of bare metals, changing the metal", "Core levels after adsorption of butanal on the metals, nitrides and oxides that meet in selective deposition, changing the surface"], "slab": "The slab was cut from the bulk crystal, with 4 atomic layers. The lowest 2 are held at the bulk's places. Here its cell has 64 Co, 4 C, O and 8 H in all, on 0.84 nm², which makes 1.19 of the added species per nm².", "definition": "A binding energy is the energy that takes one electron out of that atom's core shell, with the other electrons relaxed and the nuclei held, as in the main line of an X-ray photoelectron spectrum (XPS). It counts from the Fermi level. For a shift from a gas, the clean face's work function is added. A shift is this line less the other, so that a positive one is a higher binding energy. Its initial-state part is the change in the depth of the shell's Kohn–Sham level without a hole, and its final-state part is the rest, which is negative where the hole is better screened. Satellites, multiplets and vibrations are left out.", "method": "Plane-wave PAW DFT in VASP 6.6.1, in r²SCAN, RPBE and PBEsol, all on that one structure, with a cutoff of 450 eV, real-space projectors, Gaussian smearing of 0.15 eV, a shifted 3×3 mesh, and the Coulomb kernel cut off across the vacuum. The PAW files are Co, C, O and H. Each energy is the difference of two self-consistent total energies, with and without the hole (ΔSCF). The hole is spherical and has no spin, and the rest of the core is frozen. The runs are spin-polarised, with a free moment. The electron goes to the Fermi level. Our own classical correction, for a charge and its mirror image with the calculated dipole, takes out the repulsion of the hole's periodic images. Charges are Bader's, from critic2, and count the hole's own. They're only a rough guide to a shift, since a hole makes its atom's basin swell, and the border between two atoms of one element moves easily. So a species' gain of Bader electrons overstates what the hole draws from the slab, most of all where its atom is bonded to the surface. A bond here is a distance within about 0.4 Å of the sum of two covalent radii.", "scale": "The calculation gives only differences, so each functional is made to match one measured line of each element, which no shift depends on: O 1s at 539.9 eV in H2O gas (as given by Ozaki et al., 2016); C 1s at 290.84 eV in CH4 gas (as given by Wang and Chong, 2025); Co 2p3/2 at 778.06 eV from the Fermi level in CoTe₂ (as given by Shelke et al., 2025).", "known_errors": "Our lab check was on faces of metals, clean and with atoms or small molecules. r²SCAN missed 19 measured shifts of the substrate's own top atoms by 0.07 eV on average, or 20% of their mean size (RPBE by 0.06 eV and PBEsol by 0.06 eV), and by 0.1 at most, and had the right sign in 15 of the 15 of 0.2 eV or more. It missed 34 binding energies by 0.20 eV on average, or 0.05% (RPBE by 0.26 eV and PBEsol by 0.27 eV), and by 0.7 at most. In a change of those from one species or surface to another it missed by 0.29 eV, or 23% of the changes' mean size. That met our own marks. It had no case like this one, with such a species on this sort of substrate, so these values' errors may be larger. The scale of Co is set in a metallic crystal, and carries over to other materials less well. On such scales r²SCAN's binding energies of gases were off from measurements by -0.1 to +0.1 eV for Sn, -1.2 to -0.3 eV for Ti, -1.1 to -0.3 eV for Cr, +0.3 to +0.4 eV for Fe and +0.2 to +0.9 eV for Co (at most 0.3%), and no other element was tested. A distance between such a line and another element's has that error too, and shifts between like compounds should be surer. On the molecules by which we chose the PAW files, r²SCAN's shifts differed on average from those of all-electron PySCF, whose whole core relaxes, by 0.03 eV for O (2%; 8 molecules; 0.05 eV in the final-state part alone), 0.05 eV for C (1%; 10 molecules; 0.03 eV in the final-state part alone) and 0.04 eV for Co (5%; 2 molecules; 0.17 eV in the final-state part alone). In tests on Al, Cu or Ru, a line moved by 0.02 eV on average and 0.07 at most with the holes twice as far apart, at the same coverage (6 holes, in PBEsol); by 0.01 eV on average and 0.02 at most with a finer k-mesh (6 holes, in PBEsol); by 0.04 eV on average and 0.14 at most with a cutoff of 600 eV and exact projectors (6 holes, in r²SCAN). At the top of a tall species the holes' distance moved one by 0.11 eV. No thicker slab of a metal was tested. No shift of a surface species from a free molecule was checked against measurements, and such a one also has the error of the face's vacuum level. The lines are for this coverage, and include the field of the species in the other cells. In three PBEsol tests outside metals, a quarter of the coverage moved a line by 0.14 to 0.37 eV, or 14 to 27% of the species' change to the vacuum level. A line also depends on its structure: bonds 0.02 Å shorter moved one molecule's Hf 4f by 0.22 eV.", "substrate": {"about": "Its own lines are of a hole in a supercell of 36 atoms of the bulk crystal, at the slab's calculated lattice. The scales' crystals have lattices of their own, so even a pure metal's line can differ a little from the one that sets its scale.", "binding_energy_eV": {"Co 2p3/2": {"r²SCAN": 778.42, "RPBE": 778.29, "PBEsol": 778.35}}, "clean_face's_work_function_eV": {"r²SCAN": 5.01, "RPBE": 4.78, "PBEsol": 5.1}, "work_function_with_the_species_in_r²SCAN_eV": 4.14}, "lines": [{"line": "O 1s", "atom": "O1", "which_is": "O in butanal, bonded to C, and to 3 Co of the surface", "atoms_like_it_with_itself": 1, "bond_lengths_ang": {"C": [1.37], "surface Co": [2.0, 2.02, 2.07]}, "height_over_the_clean_face's_outermost_heavy_atom_ang": 1.5, "binding_energy_eV": {"r²SCAN": 531.32, "RPBE": 531.41, "PBEsol": 531.61}, "shifts": [{"from": "free butanal's O bonded to C", "eV": {"r²SCAN": -1.86, "RPBE": -1.95, "PBEsol": -1.57}, "initial-state_part_in_r²SCAN_eV": 2.35, "final-state_part_in_r²SCAN_eV": -4.21}], "in_r²SCAN": {"bader_charge_without_and_with_the_hole_e": [-1.13, -0.75], "species'_gain_of_bader_electrons_with_the_hole": 0.77, "correction_for_the_hole's_images_already_included_eV": 0.0}}, {"line": "C 1s", "atom": "C2", "which_is": "C in butanal, bonded to H, O and C, and to Co of the surface", "atoms_like_it_with_itself": 1, "bond_lengths_ang": {"H": [1.09], "O": [1.37], "C": [1.5], "surface Co": [1.99]}, "height_over_the_clean_face's_outermost_heavy_atom_ang": 2.1, "binding_energy_eV": {"r²SCAN": 284.63, "RPBE": 284.76, "PBEsol": 284.9}, "shifts": [{"from": "free butanal's C bonded to H, O and C", "eV": {"r²SCAN": -4.01, "RPBE": -3.9, "PBEsol": -3.59}, "initial-state_part_in_r²SCAN_eV": 0.52, "final-state_part_in_r²SCAN_eV": -4.53}], "in_r²SCAN": {"bader_charge_without_and_with_the_hole_e": [0.38, -0.56], "species'_gain_of_bader_electrons_with_the_hole": 0.92, "correction_for_the_hole's_images_already_included_eV": -0.01}}, {"line": "C 1s", "atom": "C3", "which_is": "C in butanal, bonded to 2 H and 2 C", "atoms_like_it_with_itself": 2, "bond_lengths_ang": {"H": [1.09, 1.09], "C": [1.52, 1.53]}, "height_over_the_clean_face's_outermost_heavy_atom_ang": 4.1, "doubt": "With a hole in every cell the work function is under 2 eV, so the species probably draws too many electrons. In one such test, putting the holes twice as far apart cut those by 30%, and the line by 0.11 eV. The hole draws much of an electron from the slab, although it lies over 4 Å above the surface. That state may be weak in a spectrum, whose main line would then lie higher.", "binding_energy_eV": {"r²SCAN": 284.89, "RPBE": 285.03, "PBEsol": 284.92}, "shifts": [{"from": "free butanal's C bonded to 2 H and 2 C (the one at 290.87 eV in r²SCAN, 1.52 and 1.52 Å from its heavy neighbours)", "eV": {"r²SCAN": -0.97, "RPBE": -1.01, "PBEsol": -0.91}, "initial-state_part_in_r²SCAN_eV": 0.88, "final-state_part_in_r²SCAN_eV": -1.85}], "in_r²SCAN": {"bader_charge_without_and_with_the_hole_e": [0.03, -1.05], "species'_gain_of_bader_electrons_with_the_hole": 0.55, "range_of_the_like_atoms'_initial-state_shifts_from_this_one_eV": [0.0, 0.25], "correction_for_the_hole's_images_already_included_eV": -0.32}}, {"line": "C 1s", "atom": "C4", "which_is": "C in butanal, bonded to 3 H and C", "atoms_like_it_with_itself": 1, "bond_lengths_ang": {"H": [1.09, 1.09, 1.09], "C": [1.52]}, "height_over_the_clean_face's_outermost_heavy_atom_ang": 4.9, "doubt": "With a hole in every cell the work function is under 2 eV, so the species probably draws too many electrons. In one such test, putting the holes twice as far apart cut those by 30%, and the line by 0.11 eV. The hole draws much of an electron from the slab, although it lies over 4 Å above the surface. That state may be weak in a spectrum, whose main line would then lie higher.", "binding_energy_eV": {"r²SCAN": 285.44, "RPBE": 285.46, "PBEsol": 285.36}, "shifts": [{"from": "free butanal's C bonded to 3 H and C", "eV": {"r²SCAN": -0.34, "RPBE": -0.5, "PBEsol": -0.35}, "initial-state_part_in_r²SCAN_eV": 0.74, "final-state_part_in_r²SCAN_eV": -1.08}], "in_r²SCAN": {"bader_charge_without_and_with_the_hole_e": [0.0, -1.11], "species'_gain_of_bader_electrons_with_the_hole": 0.6, "correction_for_the_hole's_images_already_included_eV": -0.22}}, {"line": "Co 2p3/2", "atom": "Co5", "which_is": "surface Co bonded to 9 Co, and to C and O of the species", "atoms_like_it_with_itself": 1, "bond_lengths_ang": {"Co": "2.41 to 2.57", "species C": [1.99], "species O": [2.07]}, "height_over_the_clean_face's_outermost_heavy_atom_ang": 0.1, "doubt": "The atom has a moment, so its measured line is split by the hole's spin, and this is only about the mean of those parts.", "binding_energy_eV": {"r²SCAN": 778.42, "RPBE": 778.29, "PBEsol": 778.33}, "shifts": [{"from": "the substrate's own line", "eV": {"r²SCAN": 0.01, "RPBE": 0.0, "PBEsol": -0.02}, "initial-state_part_in_r²SCAN_eV": -0.15, "final-state_part_in_r²SCAN_eV": 0.16}], "in_r²SCAN": {"bader_charge_without_and_with_the_hole_e": [0.11, 0.0], "moment_without_and_with_the_hole_muB": [1.49, 0.29], "correction_for_the_hole's_images_already_included_eV": 0.0}}, {"line": "Co 2p3/2", "atom": "Co6", "which_is": "surface Co bonded to 9 Co, and to O of the species", "atoms_like_it_with_itself": 2, "bond_lengths_ang": {"Co": "2.42 to 2.56", "species O": [2.02]}, "height_over_the_clean_face's_outermost_heavy_atom_ang": 0.1, "doubt": "The atom has a moment, so its measured line is split by the hole's spin, and this is only about the mean of those parts.", "binding_energy_eV": {"r²SCAN": 778.37, "RPBE": 778.15, "PBEsol": 778.2}, "shifts": [{"from": "the substrate's own line", "eV": {"r²SCAN": -0.05, "RPBE": -0.14, "PBEsol": -0.15}, "initial-state_part_in_r²SCAN_eV": -0.11, "final-state_part_in_r²SCAN_eV": 0.06}], "in_r²SCAN": {"bader_charge_without_and_with_the_hole_e": [0.18, 0.05], "moment_without_and_with_the_hole_muB": [1.91, 0.58], "correction_for_the_hole's_images_already_included_eV": 0.0}}], "agreement_of_the_functionals": {"shifts_whose_sign_they_agree_on": 4, "shifts_whose_sign_they_disagree_on": 0, "other_shifts_within_0.1_eV_of_zero_in_one_or_more": 2, "their_mean_span": "0.20 eV, or 16% of the shifts' mean size"}, "clean_face's_top_atoms'_binding_energies_in_r²SCAN_eV": ["Co bonded to 9 Co, 0.0 Å deep: 778.28", "Co bonded to 12 Co, 1.9 Å deep: 778.47"], "structure": {"about": "In Å, with z along the outward normal. The atoms with lines are numbered, and the rest of the species and the slab's nearest atoms follow.", "cell_ang": [[9.853, 0.0, 0.0], [-4.927, 8.533, 0.0], [0.0, 0.0, 22.0]], "atoms": ["O1 0.00 0.00 0.00", "C2 -1.04 -0.66 0.60", "C3 0.13 -1.55 2.64", "C4 0.53 -2.81 3.39", "Co5 -1.37 -0.76 -1.36", "Co6 -0.09 1.45 -1.40", "C -0.68 -1.89 1.38", "H 1.11 -2.57 4.29", "H 1.15 -3.46 2.76", "H -0.35 -3.38 3.70", "H -0.47 -0.89 3.28", "H 1.01 -0.98 2.34", "H -1.59 -2.43 1.63", "H -0.07 -2.57 0.76", "H -1.74 0.02 1.09", "Co 1.20 -0.76 -1.41", "Co -0.07 -2.90 -1.49", "Co -3.77 -0.73 -1.49", "Co -1.31 3.54 -1.49", "Co -2.55 -2.86 -1.49", "Co 1.15 3.54 -1.49", "Co -1.31 2.11 -3.40", "Co 1.14 2.11 -3.40", "Co -1.31 -2.13 -3.39", "Co -0.08 -0.02 -3.36", "Co -2.53 -0.02 -3.40", "Co -2.57 1.43 -1.50", "Co 2.42 1.42 -1.49", "Co 2.39 -2.87 -1.50", "Co -0.09 4.25 -3.41", "Co -3.79 -2.15 -3.41", "Co 2.37 -0.02 -3.40", "Co 1.14 -2.14 -3.40", "Co -3.77 3.54 -1.49", "Co 3.61 3.54 -1.49"]}, "run_times": ["the ground state of a slab in VASP, in PBEsol and then RPBE and then r²SCAN (77 atoms): 5,671 s on 16 vCPUs (Intel Xeon).", "a core hole of a slab in VASP, in PBEsol and then RPBE and then r²SCAN, 6 runs (77 atoms): 5,104 to 9,698 s each on 16 vCPUs (AMD EPYC, Intel Xeon)."]}